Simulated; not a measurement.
{"formula": "DyAlO3", "space_group": "Pnma", "property": "Seebeck coefficient against doping and temperature", "of": {"carriers": "electrons"}, "method": {"name": "Boltzmann equation at a constant relaxation time, on HSE06's bands without spin–orbit coupling, as our own script fitted them to its levels and r²SCAN's", "program": "Our DFT code and BoltzTraP2 26.3.1", "known_error": "In our only tests with gaps over 1 eV in r²SCAN, on three oxides and TiCoSb, whose gaps reach 2.2 eV, it fell short of all 14 measured coefficients, typically by a third. Those tests were with spin–orbit coupling."}, "notes": ["BoltzTraP2 interpolated the bands from 130 k-points that symmetry leaves distinct, and misses further points near the edges by about 2 meV.", "Each mass is that of one parabolic band with as many electrons and the same conductivity or Seebeck coefficient.", "The values without an axis are for grains of all orientations side by side.", "While one sign of carrier conducts, the coefficient depends on how the relaxation time changes with energy, and not on its length. The second set of values has scattering in proportion to the density of states, which in doped crystals missed measurements by more, nearly always falling short, and sometimes had the wrong sign.", "Doping only moves the Fermi level in the static crystal's bands, which is crude at 10²¹ per cm³. Phonon drag and polarons are left out, and whether the crystal can be so doped or so heated isn't calculated.", "The remaining notes are on the crystal's structure and ground state.", "Dy is calculated as trivalent, with its 4f electrons held in the core, so their moment and levels are left out. Its PAW file is pslibrary's, regenerated with an added f projector that was set by agreement with VASP.", "The gap in r²SCAN is usually too narrow, but the 4f levels that are left out, above all Pr's and Tb's, can really lie inside a wide gap, and make the real one narrower still."], "caution": "Some of these results are doubtful; see the notes after them.", "values": {"net_doping_per_cm3": [1e+18, 1e+19, 1e+20, 1e+21], "seebeck_coefficient_microvolt_per_K": {"300 K": [-608, -410, -214, -55], "600 K": [-681, -483, -286, -106], "900 K": [-730, -532, -335, -152]}, "seebeck_coefficient_with_scattering_by_density_of_states_microvolt_per_K": {"300 K": [-589, -391, -198, -40], "600 K": [-654, -456, -258, -62], "900 K": [-686, -488, -289, -90]}, "seebeck_coefficient_by_axis_microvolt_per_K": {"a": {"300 K": [-600, -402, -206, -49], "600 K": [-672, -474, -277, -104], "900 K": [-728, -530, -334, -159]}, "b": {"300 K": [-612, -414, -218, -60], "600 K": [-686, -487, -290, -108], "900 K": [-729, -530, -333, -144]}, "c": {"300 K": [-636, -438, -241, -63], "600 K": [-704, -505, -306, -110], "900 K": [-738, -540, -341, -145]}}, "conductivity_over_relaxation_time_1e18_per_ohm_m_s": {"300 K": [0.017, 0.17, 1.7, 18], "600 K": [0.017, 0.17, 1.7, 17], "900 K": [0.016, 0.16, 1.6, 15]}, "conductivity_over_relaxation_time_by_axis_1e18_per_ohm_m_s": {"a": {"300 K": [0.03, 0.3, 2.9, 27], "600 K": [0.028, 0.28, 2.8, 25], "900 K": [0.026, 0.26, 2.5, 23]}, "b": {"300 K": [0.014, 0.14, 1.4, 16], "600 K": [0.015, 0.15, 1.5, 15], "900 K": [0.014, 0.14, 1.4, 13]}, "c": {"300 K": [0.0067, 0.067, 0.72, 11], "600 K": [0.0085, 0.085, 0.87, 9.9], "900 K": [0.0086, 0.086, 0.86, 8.4]}}, "fermi_level_above_the_conduction_band_bottom_eV": {"300 K": [-0.12, -0.06, 0.0, 0.16], "600 K": [-0.29, -0.17, -0.05, 0.14], "900 K": [-0.48, -0.3, -0.12, 0.11]}, "conductivity_mass_in_electron_masses": {"300 K": [1.7, 1.7, 1.7, 1.6], "600 K": [1.7, 1.7, 1.7, 1.7], "900 K": [1.8, 1.8, 1.8, 1.9]}, "seebeck_mass_in_electron_masses": {"300 K": [2.4, 2.4, 2.3, 1.9], "600 K": [2.1, 2.1, 2.1, 1.9], "900 K": [2.1, 2.1, 2.1, 2.1]}, "highest_power_factor_over_relaxation_time_1e10_W_per_m_K2_s": {"300 K": 8.5, "600 K": 20, "900 K": 34}, "doping_at_that_power_factor_per_cm3": {"300 K": 2e+20, "600 K": 5e+20, "900 K": 1e+21}, "seebeck_coefficient_at_that_power_factor_microvolt_per_K": {"300 K": -153, "600 K": -151, "900 K": -152}, "gap_of_these_bands_eV": 7.46}, "structure": {"cell": {"a": 5.319, "b": 7.371, "c": 5.171}, "sites": [["Dy", "4c", 0.0531, 0.25, 0.4874], ["Al", "4a", 0, 0, 0], ["O", "4c", 0.4786, 0.25, 0.5844], ["O", "8d", 0.207, 0.5446, 0.7069]], "relaxed_in": "r²SCAN", "starting_structure": "a calculated one from the Materials Project"}, "ground_state": {"method": "r²SCAN", "program": "our DFT code", "energy_above_hull_meV_per_atom": 0, "magnetic_order_without_4f_moments": "none"}, "notes_on_the_results": {"notes": ["The bands are r²SCAN's, corrected by a fit to HSE06's own levels at 58 k-points. Near the edges the fit misses a point that is left out of it by about 5 meV, on average.", "The bands have a gap of 7.46 eV, against a gap of 6.39 eV in r²SCAN. The 4f electrons of Dy are held in the core. That leaves out their moments, which would scatter the carriers, and their levels, which may lie in the gap and trap them.", "Within 0.3 eV of their bottom, the conduction bands have minima at Γ (one valley) and at a point near k = (0.11, 0, 0.19) (2 valleys, 0.28 eV higher). Here k is in the reciprocal axes of the conventional cell. Valleys with a barrier of under 15 meV between them count as one.", "These bands leave out spin–orbit coupling, which our DFT code can't give with the PAW files that we made to hold 4f in the core. It would change the coefficient wherever it splits or moves a band's edge. In VASP's r²SCAN, the bands have a gap of 6.35 eV with it, and a gap of 6.42 eV without.", "The highest power factor is sought among the dopings of 10¹⁷ to 10²¹ per cm³ that give the coefficient the carriers' own sign, and leave the Fermi level within 0.5 eV of the gap. At 900 K it is still rising at one of those limits.", "The remaining notes are on the crystal's structure and ground state.", "Learned potentials relaxed some other structures of this formula and put them higher, and DFT didn't calculate them, so one may still be lower."]}, "run_times": {"this_property": ["Our DFT code, r²SCAN single point with band energies, 5 runs (20 atoms, 54 k-points): from 9 s (bands at 5 k-points) to 23 s (bands at 45 k-points) on 4 vCPUs (Intel Xeon), summing to 68 s.", "Our DFT code, r²SCAN single point with band energies (20 atoms, 54 k-points, bands at 99 k-points): 17 s on 16 vCPUs (AMD EPYC).", "Gaussian-process model of a hybrid's correction to the bands, 3 runs: 1 to 2 s each on 4 vCPUs (AMD EPYC), summing to 5 s.", "Our DFT code, HSE06 single point with band energies, 2 runs (20 atoms, 24 k-points, light settings): 2.6 min (bands at 20 k-points) and 4.4 min (bands at 28 k-points) on 16 vCPUs (Intel Xeon).", "BoltzTraP2, band interpolation and Boltzmann transport (20 atoms, 21 bands, 130 irreducible k-points): 8 s on 4 vCPUs (Intel Xeon).", "BoltzTraP2, band interpolation and search for valleys (20 atoms, 21 bands, 130 irreducible k-points): 2 s on 4 vCPUs (Intel Xeon).", "Together these used 2.1 vCPU-hours."]}}